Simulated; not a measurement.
{"formula": "YB2C2", "space_group": "P4/mbm", "property": "relaxed structure and formation energy", "method": {"name": "r²SCAN", "program": "dft", "known_error": "On alloys and other crystals with few anions or none in our tests, it missed measured formation enthalpies by 0.05 eV per atom and volumes by 1.5% on average. Its competing phases and elements may have used any of our builds. Put on one zero, their energies agreed within 0.13 meV per atom in nine of ten, but about one magnetic run in fifty ended in another state."}, "notes": ["A learned potential took the relaxation's first steps, and DFT finished it. No distortion of lower symmetry was looked for, except any that an order of spins or orbitals brings, so the crystal may be unstable against one.", "The hull is built from a list of measured and predicted phases of these elements, in the same method. Most of those were relaxed by a learned potential and then loosely by DFT, which in a few left the potential's cell as it was.", "In our tests the cohesive energies of 22 transition metals missed by 0.4 eV per atom on average, and a compound carries its elements' errors in proportion.", "The states at the Fermi level are averaged over about 0.1 eV.", "The formation energy is relative to hcp Y (ferromagnetic in r²SCAN, unlike the real metal; the moments lower that metal by about 40 meV per Y atom), α-rhombohedral B and graphite."], "values": {"formation_energy_eV_per_atom": -0.537, "energy_above_hull_meV_per_atom": 0, "cohesive_energy_eV_per_atom": 6.88, "band_gap_eV": 0.0, "states_at_fermi_level_per_eV_per_atom": 0.18, "unenhanced_sommerfeld_coefficient_mJ_per_K2_per_mol_of_atoms": 0.43, "density_g_per_cm3": 4.39, "volume_Å3_per_atom": 10.19, "magnetic_order": "none", "dimensions_of_bonding": 3, "is_polar": false, "nearest_neighbours_Å": {"B–C": 1.52, "Y–C": 2.68}, "neighbours": {"Y": "8 C at 2.68 Å and 8 B at 2.74 Å", "B": "3 C (1 at 1.52 and 2 at 1.60 Å), 1 B at 2.06 Å and 4 Y at 2.74 Å", "C": "3 B (1 at 1.52 and 2 at 1.60 Å) and 4 Y at 2.68 Å"}, "shortest_distances_of_other_pairs_Å": {"Y–Y": 3.58}, "lowest_mixture_of_other_formulas": [{"formula": "YB2C", "space_group": "P4_2/mbc", "share_of_atoms": 0.8, "formation_energy_eV_per_atom": -0.611, "structure_is_from": "the Materials Project"}, {"formula": "C", "share_of_atoms": 0.2}], "energy_above_that_mixture_meV_per_atom": -48}, "measured": ["The measured isotropic shear modulus is 87 GPa, on a hot-pressed polycrystal (Zhao et al., Scripta Materialia, 2016).", "The measured isotropic Young's modulus is 207 GPa, on a hot-pressed polycrystal (Zhao et al., Scripta Materialia, 2016).", "The measured hardness is 4.2 GPa, a Vickers hardness, on a hot-pressed polycrystal (Zhao et al., Scripta Materialia, 2016).", "The measured Debye temperature is 680 K, from the low-temperature heat capacity, on a polycrystal (Michor et al., Journal of Physics: Conference Series, 2009).", "The measured electron–phonon coupling is about 0.4, by McMillan's formula from the critical temperature, on a textured polycrystal (Michor et al., Journal of Physics: Conference Series, 2009).", "The measured superconducting critical temperature is 1 K, by heat capacity, on a textured polycrystal (Michor et al., Journal of Physics: Conference Series, 2009).", "The measured Sommerfeld coefficient is 3.15 mJ/K² per mole of formula units, below 1.6 K, by heat capacity, on a textured polycrystal (Michor et al., Journal of Physics: Conference Series, 2009).", "Measured: Sommerfeld coefficient 0.63 mJ/(K² mol of atoms) (below 1.6 K, by heat capacity, on a textured polycrystal)."], "structure": {"cell": {"a": 5.336, "c": 3.578}, "sites": [["Y", "2a", 0, 0, 0], ["B", "4h", 0.1366, 0.6366, 0.5], ["C", "4h", 0.338, 0.838, 0.5]], "relaxed_in": "r²SCAN", "before_relaxation": {"source": "a calculated one from the Materials Project", "space_group": "P4/mbm", "cell": {"a": 5.334, "c": 3.587}, "sites": [["Y", "2a", 0, 0, 0], ["B", "4h", 0.1364, 0.6364, 0.5], ["C", "4h", 0.3378, 0.8378, 0.5]]}}, "notes_on_the_results": {"notes": ["Through its 8 C, Y shares faces with 2 Y, edges with 4 Y and 8 B, and corners with 8 Y and 8 B. Through its 3 C, B shares edges with 4 Y and 1 B, and corners with 4 Y and 4 B (B–C–B 140°).", "Learned potentials relaxed some other structures of this formula and put them higher, and DFT didn't calculate them. The nearest is in space group P4_2/mmc, and is estimated to lie about 155 meV per atom higher.", "The relaxed crystal is itself among the listed phases, one from the Materials Project, and the Materials Project or the COD lists a sample in its space group.", "No moments survive from a start with parallel spins."]}, "run_times": {"relaxation_and_ground_state": ["r²SCAN single point, 4 runs (10 atoms): from 5 s (300 k-points, light settings) to 9 s (882 k-points) on 4 vCPUs (AMD EPYC), summing to 28 s.", "r²SCAN relaxation (10 atoms, 350 k-points, 6 steps): 11 s on 4 vCPUs (AMD EPYC).", "r²SCAN single point with band energies (10 atoms, 432 k-points, bands at 213 k-points): 7 s on 16 vCPUs (AMD EPYC).", "Together these used 4.5 vCPU-minutes."]}}